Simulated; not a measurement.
{"formula": "Y2RhPt3Ge4", "space_group": "P-4m2", "property": "electric field gradients and quadrupole couplings", "method": {"name": "r²SCAN", "program": "dft", "known_error": "These runs use's own PAW data, which differ from the ground state's."}, "notes": ["The gradients are for atoms at rest. Vzz is the tensor's principal value of largest size. A coupling is the size of eQVzz/h, for the isotope's tabulated quadrupole moment Q (Stone, IAEA, INDC(NDS)-0833, 2021). A site's number counts its element's sites in the structure's order.", "Spin–orbit coupling is left out, which can move the gradients at and beside Pt. In our tests it moved some heavy elements' by next to nothing, and Bi's in Bi₂Se₃ by over half."], "caution": "Some of these results are doubtful; see the notes after them.", "values": {"sites": {"Y": {"Vzz_1e21_V_per_m2": 3.53, "asymmetry": 0.09}, "Rh": {"Vzz_1e21_V_per_m2": -4.23, "asymmetry": 0.0}, "Pt1": {"Vzz_1e21_V_per_m2": -3.38, "asymmetry": 0.0, "Vzz_axis": "along c"}, "Pt2": {"Vzz_1e21_V_per_m2": -5.07, "asymmetry": 0.12, "Vzz_axis": "along c (towards a neighbouring Ge)"}, "Ge1": {"Vzz_1e21_V_per_m2": -6.27, "asymmetry": 0.0, "isotope": "73Ge", "quadrupole_coupling_size_MHz": 29.7, "highest_NQR_line_MHz": 4.95}, "Ge2": {"Vzz_1e21_V_per_m2": -6.25, "asymmetry": 0.0, "isotope": "73Ge", "quadrupole_coupling_size_MHz": 29.6, "highest_NQR_line_MHz": 4.93}, "Ge3": {"Vzz_1e21_V_per_m2": -3.58, "asymmetry": 0.61, "isotope": "73Ge", "quadrupole_coupling_size_MHz": 17.0, "highest_NQR_line_MHz": 2.74}}}, "structure": {"cell": {"a": 4.132, "c": 10.595}, "sites": [["Y", "2g", 0, 0.5, 0.2445], ["Rh", "1a", 0, 0, 0], ["Pt", "1b", 0.5, 0.5, 0], ["Pt", "2g", 0, 0.5, 0.6372], ["Ge", "1c", 0.5, 0.5, 0.5], ["Ge", "1d", 0, 0, 0.5], ["Ge", "2g", 0, 0.5, 0.8663]], "relaxed_in": "r²SCAN", "starting_structure": "a calculated one from the Alexandria database"}, "ground_state": {"method": "r²SCAN", "program": "dft", "energy_above_hull_meV_per_atom": 17, "magnetic_order": "none"}, "notes_on_the_results": {"notes": ["By Löwdin's projections in the DFT code, Pt1's d orbitals hold 8.94 electrons, and dxy + dx²−y² − (dxz + dyz)/2 − dz² is −0.05, with z along the axis of Vzz; Pt2's d orbitals hold 8.97 electrons, and dxy + dx²−y² − (dxz + dyz)/2 − dz² is 0.00, with z along the axis of Vzz. These counts move charge from anions to cations, so they compare only between sites with like neighbours, and to about 0.03 electron. A positive imbalance makes Vzz more positive, but uneven p orbitals, which aren't counted, often outweigh it.", "The gradient at Pt1 and Pt2 is what is left of large parts that cancel.", "At Y, Rh, Ge1, Ge2 and Ge3, a coarser mesh of k-points may change the gradient by up to a quarter, or by 0.04 × 10²¹ V/m² where it is small.", "We haven't compared a gradient at Pt1 and Pt2 with measurement, so the known error doesn't cover it."]}, "run_times": {"this_property": ["r²SCAN single point with electric field gradients (10 atoms, 2,250 k-points): 2.9 min on 4 vCPUs (Intel Xeon).", "r²SCAN single point with electric field gradients on a coarser k-mesh as a check (10 atoms, 968 k-points): 59 s on 4 vCPUs (Intel Xeon).", "r²SCAN single point (10 atoms, 486 k-points): 43 s on 4 vCPUs (AMD EPYC).", "Together these used 18 vCPU-minutes."]}}